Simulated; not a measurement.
{"formula": "TlFeTeO6", "space_group": "P-31c", "property": "refractive index and optical absorption", "method": {"name": "r²SCAN+U by independent particles, moved to HSE06's gap, without excitons, local fields, phonons or spin–orbit coupling", "program": "dft", "known_error": "We have no test on magnets, and in our tests on 54 other crystals with direct gaps over 1.2 eV, it missed the refractive index measured below the gap by 3% on average."}, "notes": ["The onsets share the error of HSE06's gap. In our tests on 44 magnetic insulators of 3d metals, HSE06 missed the measured gap, mostly an edge of absorption, by 0.7 eV on average, and was usually too wide.", "The remaining notes are on the crystal's structure and ground state.", "In our tests on oxides, the gap in r²SCAN with a U missed measured ones by 0.5 eV on average, and was about as often too wide as too narrow.", "r²SCAN+U can choose the wrong magnetic order, or give one to a crystal that really has none."], "caution": "Some of these results are doubtful; see the notes after them.", "values": {"refractive_index_at_long_wavelengths": 2.19, "electronic_permittivity": 4.79, "refractive_index_at_589_nm": 2.31, "refractive_index_at_589_nm_by_polarisation": {"across c": 2.33, "along c": 2.27}, "birefringence_at_long_wavelengths": 0.067, "birefringence_at_589_nm": 0.064, "abbe_number": null, "onset_of_direct_absorption_at_1_per_μm_eV": 2.68, "onset_above_band_gap_eV": 0.77, "onset_of_direct_absorption_at_10_per_μm_eV": 3.41, "direct_absorption_at_589_nm_per_μm": 0.075, "efficiency_of_an_ideal_solar_cell_0.5_μm_thick_by_direct_absorption_percent": 8.1}, "structure": {"cell": {"a": 5.201, "c": 9.397}, "sites": [["Tl", "2b", 0, 0, 0], ["Fe", "2c", "1/3", "2/3", 0.25], ["Te", "2d", "2/3", "1/3", 0.25], ["O", "12i", 0.0125, 0.3694, 0.6371]], "relaxed_in": "r²SCAN+U (U = 2.5 eV on Fe)", "starting_structure": "a guess, made by putting other elements into another crystal's structure, and relaxing or resizing it with learned potentials"}, "ground_state": {"method": "r²SCAN+U", "program": "dft", "energy_above_hull_meV_per_atom": 13, "magnetic_order": "antiferromagnetic"}, "notes_on_the_results": {"notes": ["Every transition is moved up by 0.96 eV, which makes the least direct gap 1.91 eV, as in HSE06. That is also its band gap.", "The transition across r²SCAN+U's least direct gap is forbidden or nearly so: its Kane energy 2|p|²/m is under 0.01 eV. The first transition at that point whose mean Kane energy is 1 eV or more lies 0.74 eV higher.", "Direct absorption that is under 1 per μm, but can still matter in a thick piece, begins at the least direct gap of 1.91 eV.", "Some polarisation reaches 1 per μm at 2.65 eV, and at 2.99 eV all of them do, a spread of 0.34 eV. By axis, it is first reached at 2.95 eV across c and 2.65 eV along c.", "Up to 9 eV, the mean ε₂, smoothed by 0.1 eV, has a peak of 4.8 at 5.1 eV.", "Light of 589 nm lies above the direct gap, so the index there is the real part of a complex one, which we haven't tested and which can change fast with the wavelength. The mean index rises by 0.1167 from 656 to 486 nm, for an Abbe number of 11.2, which doesn't count, since the crystal absorbs at or near those wavelengths.", "Sunlight (AM1.5G) offers 16.8 mA/cm² above the band gap of 1.91 eV, of which a film 500 nm thick on a mirror, with no reflection at its front, absorbs 5.6. With only the radiative loss of a perfect absorber with that gap, a film's efficiency would be 8.1%. That is as uncertain as the absorption near the edge.", "The shift exceeds the gap that it corrects, so the strength of the absorption near the edge is uncertain. Where that absorption is strong, the index is uncertain too, even at long wavelengths. In a magnet one shift for all transitions is crude, and those within an ion's own shell, which colour many such crystals, are missing. If p, d or f levels of Tl and Te form a band edge, spin–orbit coupling mixes them, which can brighten a weak or forbidden transition, though not one that parity forbids, and can shrink the spread between polarisations.", "The order of its spins splits polarisations that the given structure makes alike, so the spread of the onsets is unsure, and the birefringence may owe something to that order."]}, "run_times": {"this_property": ["HSE06 single point with band energies (36 atoms, 16 k-points, bands at 6 k-points, spin-polarised): 3.4 min on 16 vCPUs (Intel Xeon).", "r²SCAN+U single point with independent-particle optics (36 atoms, 96 k-points, 281 bands, k·p interpolation between the k-points, spin-polarised): 4.5 min on 16 vCPUs (Intel Xeon).", "r²SCAN+U single point with independent-particle optics (36 atoms, 96 k-points, 1 k-point for the optics, 65 empty bands, spin-polarised): 49 s on 16 vCPUs (AMD EPYC).", "Together these used 2.3 vCPU-hours."]}}